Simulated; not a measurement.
{"formula": "CsEuMgS3", "space_group": "Cmcm", "property": "band gap", "method": {"name": "HSE06, without phonons or spin–orbit coupling", "program": "dft", "known_error": "We have no test on trivalent europium, whose empty 4f level may set the gap, and in our tests on three chalcogenides of divalent europium, whose gaps start from 4f levels, HSE06 was 1 to 1.5 eV narrower than the measured gap."}, "notes": ["The least direct gap is taken within one spin.", "HSE06's band edges were sought on its k-mesh, at points where the ground state's bands lie at or near their edges, and where its own levels pointed to a narrower gap. So a place that symmetry doesn't fix is usually taken from those bands, and is only rough.", "HSE06 with spin–orbit coupling isn't set up here for magnets.", "Spin–orbit coupling, which is left out, splits a partly filled f shell, and may change this gap markedly.", "Coordinates of k are in the reciprocal axes of the conventional cell.", "The remaining notes are on the crystal's structure and ground state.", "r²SCAN can make the volume of a compound of divalent Eu 5% too small. It also binds trivalent Eu too weakly, by about 0.6 eV for each Eu atom beyond its usual error, in our test against measurement."], "caution": "The crystal's structure or ground state is in some doubt; see the notes after the results.", "structure": {"cell": {"a": 4.212, "b": 15.012, "c": 11.037}, "sites": [["Cs", "4c", 0, 0.2614, 0.25], ["Eu", "4a", 0, 0, 0], ["Mg", "4c", 0, 0.5369, 0.25], ["S", "4c", 0, 0.9505, 0.25], ["S", "8f", 0, 0.3844, 0.5594]], "relaxed_in": "r²SCAN+rVV10", "starting_structure": "a calculated one from the Alexandria database"}, "values": {"band_gap_eV": 1.19, "gap_type": "indirect", "valence_top_at": "Γ", "conduction_bottom_at": "near k = (0.44, 0, 0)", "least_direct_gap_eV": 1.55, "least_direct_gap_at": "zone-boundary point k = (0, 1, 0)", "band_gap_with_spin_orbit_eV": null}, "ground_state": {"method": "r²SCAN+rVV10", "program": "dft", "energy_above_hull_meV_per_atom": 63, "band_gap_eV": 0.0, "magnetic_order": "ferromagnetic", "kind_of_order_is_decided_in_this_method": false}, "notes_on_the_results": {"notes": ["Both edges belong to the majority spin.", "The structure was relaxed as a metal's, since r²SCAN+rVV10 leaves it no gap.", "The remaining notes are on the crystal's structure and ground state.", "Its Eu has a moment of about 6 μB, which marks it as trivalent, or nearly so. The real trivalent ion has no moment in its ground state, since its orbital moment, which is left out here, cancels its spin. r²SCAN+rVV10 also puts its one empty majority-spin 4f level at or just above the Fermi level, which closes any real gap or makes it far too narrow.", "The magnetic order is undecided, since the lowest states are too close to rank with confidence.", "r²SCAN puts europium's filled 4f states too high, which often closes a gap, and then makes its magnetic order unreliable. In that functional the crystal's electrons nearly fill whole bands, so the real one may well be a semiconductor.", "r²SCAN+rVV10 can choose the wrong magnetic order in a metal."]}, "run_times": {"this_property": ["HSE06 single point with band energies (12 atoms, 81 k-points, bands at 6 k-points, spin-polarised): 44 s on 16 vCPUs (AMD EPYC)."]}}